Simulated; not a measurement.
{"formula": "BaLaCo2O6", "space_group": "P4/mmm", "property": "relaxed structure and formation energy", "method": {"name": "r²SCAN", "program": "dft", "known_error": "On oxides and halides in our tests, it missed measured formation enthalpies by 0.07 eV per atom and volumes by 1% on average. Its competing phases and elements may have used any of our builds. Put on one zero, their energies agreed within 0.13 meV per atom in nine of ten, but about one magnetic run in fifty ended in another state."}, "notes": ["A learned potential took the relaxation's first steps, and DFT finished it. No distortion of lower symmetry was looked for, except any that an order of spins or orbitals brings, so the crystal may be unstable against one.", "The hull is built from a list of measured and predicted phases of these elements, in the same method. Most of those were relaxed by a learned potential and then loosely by DFT, which in a few left the potential's cell as it was.", "In our tests the cohesive energies of 22 transition metals missed by 0.4 eV per atom on average, and a compound carries its elements' errors in proportion.", "The states at the Fermi level are averaged over about 0.1 eV.", "A label such as O1 counts that element's sites, in the structure's order.", "Without a U, r²SCAN can turn an insulating oxide or halide with moments into a metal.", "r²SCAN can give a metal moments that are too large, or that the real one lacks, and can choose the wrong order."], "caution": "Some of these results are doubtful; see the notes after them.", "structure": {"cell": {"a": 3.919, "c": 7.535}, "sites": [["Ba", "1a", 0, 0, 0], ["La", "1b", 0, 0, 0.5], ["Co", "2h", 0.5, 0.5, 0.2498], ["O", "1c", 0.5, 0.5, 0], ["O", "1d", 0.5, 0.5, 0.5], ["O", "4i", 0, 0.5, 0.2675]], "relaxed_in": "r²SCAN", "before_relaxation": {"source": "a calculated one from the Materials Project", "space_group": "P4/mmm", "cell": {"a": 3.886, "c": 7.931}, "sites": [["Ba", "1a", 0, 0, 0], ["La", "1b", 0, 0, 0.5], ["Co", "2h", 0.5, 0.5, 0.2512], ["O", "1c", 0.5, 0.5, 0], ["O", "1d", 0.5, 0.5, 0.5], ["O", "4i", 0, 0.5, 0.2718]]}}, "values": {"formation_energy_eV_per_atom": -2.222, "energy_above_hull_meV_per_atom": 85, "cohesive_energy_eV_per_atom": 5.47, "band_gap_eV": 0.0, "states_at_fermi_level_per_eV_per_atom": 0.38, "unenhanced_sommerfeld_coefficient_mJ_per_K2_per_mol_of_atoms": 0.9, "density_g_per_cm3": 7.03, "volume_Å3_per_atom": 11.57, "magnetic_order": "ferromagnetic", "kind_of_order_is_decided_in_this_method": true, "net_moment_μB_per_formula_unit": 4.72, "dimensions_of_bonding": 3, "is_polar": false, "nearest_neighbours_Å": {"Co–O": 1.88, "La–O": 2.63, "Ba–O": 2.77}, "neighbours": {"Ba": "12 O (4 at 2.77 and 8 at 2.81 Å) [BaO₁₂ cuboctahedron]", "La": "12 O (8 at 2.63 and 4 at 2.77 Å) [LaO₁₂ cuboctahedron]", "Co": "6 O (2 at 1.88 and 4 at 1.96 Å) [CoO₆ octahedron, angles 86 to 94°]", "O1": "2 Co at 1.88 Å (180° apart) and 4 Ba at 2.77 Å", "O2": "2 Co at 1.88 Å (180° apart) and 4 La at 2.77 Å", "O3": "2 Co at 1.96 Å (172° apart), 2 La at 2.63 Å and 2 Ba at 2.81 Å"}, "shortest_distances_of_other_pairs_Å": {"Ba–Co": 3.35, "La–Co": 3.35, "Co–Co": 3.77, "Ba–La": 3.77, "Ba–Ba": 3.92, "La–La": 3.92}, "lowest_mixture_of_other_formulas": [{"formula": "BaCoO3", "space_group": "P6_3/mmc", "share_of_atoms": 0.5, "formation_energy_eV_per_atom": -2.052, "structure_is_from": "the Materials Project"}, {"formula": "LaCoO3", "space_group": "Pnma", "share_of_atoms": 0.5, "formation_energy_eV_per_atom": -2.56, "structure_is_from": "our own calculations"}], "energy_above_that_mixture_meV_per_atom": 85}, "measured": ["Measured: saturation moment per atom 0.3 μB (5 K, SQUID magnetometry).", "Measured: saturation moment per atom 0.4 μB (5 K, SQUID magnetometry)."], "notes_on_the_results": {"notes": ["In r²SCAN+U the crystal comes out antiferromagnetic instead.", "Through its 12 O, Ba shares faces with 4 Ba, 2 La and 8 Co, and corners with 4 Ba and 8 La. Through its 12 O, La shares faces with 2 Ba, 4 La and 8 Co, and corners with 8 Ba and 4 La. Through its 6 O, Co shares faces with 4 Ba and 4 La, and corners with 6 Co (Co–O–Co 172 to 180°).", "The formation energy is relative to bcc Ba, double hcp La, ferromagnetic fcc Co (lower in r²SCAN than its usual form) and O₂ molecules.", "Learned potentials relaxed some other structures of this formula and put them higher, and DFT didn't calculate them, so one may still be lower. The nearest is in space group Fm-3m, and is estimated to lie about 40 meV per atom higher.", "The relaxed crystal is itself among the listed phases, one from the Materials Project, and the Materials Project or the COD lists a sample in its space group."]}, "run_times": {"relaxation_and_ground_state": ["r²SCAN single point, 23 runs: from 8 s (10 atoms, 72 k-points, spin-polarised) to 66 s (20 atoms, 392 k-points, spin-polarised) on 4 vCPUs, summing to 9.2 min.", "r²SCAN single point, 2 runs (spin-polarised): 7 s (20 atoms, 108 k-points, light settings) and 7 s (10 atoms, 810 k-points) on 16 vCPUs (AMD EPYC).", "r²SCAN relaxation, 2 runs (10 atoms, spin-polarised): 9 s (384 k-points, 6 steps) and 15 s (784 k-points, 4 steps) on 16 vCPUs (AMD EPYC).", "r²SCAN relaxation, 4 runs (20 atoms, spin-polarised): from 39 s (196 k-points, 4 steps) to 67 s (196 k-points, 6 steps) on 4 vCPUs (Intel Xeon), summing to 3.5 min.", "r²SCAN single point (20 atoms, 147 k-points, spin-polarised, light settings): 18 s on 4 vCPUs (AMD EPYC 9R45).", "r²SCAN single point with band energies (10 atoms, 784 k-points, bands at 175 k-points, spin-polarised): 15 s on 16 vCPUs (Intel Xeon).", "Together these used 66 vCPU-minutes."]}}